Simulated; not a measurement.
{"formula": "Cd5OS4", "space_group": "I-4m2", "property": "Seebeck coefficient against doping and temperature", "of": {"carriers": "electrons"}, "method": {"name": "Boltzmann equation at a constant relaxation time, on r²SCAN's bands with spin–orbit coupling", "program": "The DFT code and BoltzTraP2 26.3.1", "known_error": "In our only tests with gaps over 1 eV in r²SCAN, on three oxides and TiCoSb, whose gaps reach 2.2 eV, it fell short of all 14 measured coefficients, typically by a third. Our checks add no k-points between the lines that a note describes, so a value can occasionally be off by several times what they show, above all where many bands cross near an edge, as in a supercell."}, "notes": ["Each mass is that of one parabolic band with as many electrons and the same conductivity or Seebeck coefficient.", "The values without an axis are for grains of all orientations side by side.", "While one sign of carrier conducts, the coefficient depends on how the relaxation time changes with energy, and not on its length. The second set of values has scattering in proportion to the density of states, which in doped crystals missed measurements by more, nearly always falling short, and sometimes had the wrong sign.", "The highest power factor is sought among the dopings of 10¹⁷ to 10²¹ per cm³ that give the coefficient the carriers' own sign, and leave the Fermi level within 0.5 eV of the gap.", "Doping only moves the Fermi level in the static crystal's bands, which is crude at 10²¹ per cm³. Phonon drag and polarons are left out, and whether the crystal can be so doped or so heated isn't calculated.", "The remaining notes are on the crystal's structure and ground state.", "The gap of an oxide of Zn, Cd, In or tetravalent Sn in r²SCAN is often half the real one."], "caution": "Some of these results are doubtful; see the notes after them.", "values": {"net_doping_per_cm3": [1e+18, 1e+19, 1e+20, 1e+21], "seebeck_coefficient_microvolt_per_K": {"300 K": [-250, -93, -26, null], "600 K": [-343, -162, -51, null], "900 K": [-400, -212, -75, null]}, "seebeck_coefficient_with_scattering_by_density_of_states_microvolt_per_K": {"300 K": [-201, -55, -4, null], "600 K": [-285, -108, -10, null], "900 K": [-336, -150, -20, null]}, "seebeck_coefficient_by_axis_microvolt_per_K": {"a": {"300 K": [-250, -93, -27, null], "600 K": [-343, -162, -54, null], "900 K": [-401, -214, -80, null]}, "c": {"300 K": [-251, -93, -25, null], "600 K": [-342, -162, -46, null], "900 K": [-398, -210, -63, null]}}, "conductivity_over_relaxation_time_1e18_per_ohm_m_s": {"300 K": [0.18, 1.6, 11, null], "600 K": [0.16, 1.5, 11, null], "900 K": [0.15, 1.4, 10, null]}, "conductivity_over_relaxation_time_by_axis_1e18_per_ohm_m_s": {"a": {"300 K": [0.17, 1.6, 11, null], "600 K": [0.16, 1.5, 10, null], "900 K": [0.14, 1.3, 10, null]}, "c": {"300 K": [0.19, 1.7, 11, null], "600 K": [0.17, 1.6, 11, null], "900 K": [0.15, 1.5, 10, null]}}, "undoped_seebeck_coefficient_microvolt_per_K": {"600 K": -786, "900 K": -517}, "undoped_seebeck_coefficient_with_scattering_by_density_of_states_microvolt_per_K": {"600 K": -919, "900 K": -596}, "undoped_seebeck_coefficient_by_axis_microvolt_per_K": {"a": {"600 K": -732, "900 K": -475}, "c": {"600 K": -891, "900 K": -602}}, "undoped_conductivity_over_relaxation_time_1e18_per_ohm_m_s": {"600 K": 0.00011, "900 K": 0.0076}, "undoped_conductivity_over_relaxation_time_by_axis_1e18_per_ohm_m_s": {"a": {"600 K": 0.00011, "900 K": 0.0076}, "c": {"600 K": 0.00011, "900 K": 0.0076}}, "undoped_carriers_of_each_sign_per_cm3": {"600 K": 600000000000000.0, "900 K": 4.7e+16}, "fermi_level_above_the_conduction_band_bottom_eV": {"300 K": [0.0, 0.1, 0.4, null], "600 K": [-0.07, 0.08, 0.39, null], "900 K": [-0.17, 0.03, 0.37, null]}, "conductivity_mass_in_electron_masses": {"300 K": [0.16, 0.17, 0.26, null], "600 K": [0.18, 0.19, 0.27, null], "900 K": [0.19, 0.2, 0.28, null]}, "seebeck_mass_in_electron_masses": {"300 K": [0.15, 0.15, 0.19, null], "600 K": [0.15, 0.16, 0.19, null], "900 K": [0.16, 0.17, 0.19, null]}, "highest_power_factor_over_relaxation_time_1e10_W_per_m_K2_s": {"300 K": 1.5, "600 K": 4.0, "900 K": 7.1}, "doping_at_that_power_factor_per_cm3": {"300 K": 5e+18, "600 K": 1e+19, "900 K": 3e+19}, "seebeck_coefficient_at_that_power_factor_microvolt_per_K": {"300 K": -135, "600 K": -137, "900 K": -140}, "gap_of_these_bands_eV": 1.16}, "structure": {"cell": {"a": 4.093, "c": 27.639}, "sites": [["Cd", "2a", 0, 0, 0], ["Cd", "4e", 0, 0, 0.2165], ["Cd", "4e", 0, 0, 0.3913], ["O", "2c", 0, 0.5, 0.25], ["S", "4f", 0, 0.5, 0.0543], ["S", "4f", 0, 0.5, 0.6627]], "relaxed_in": "r²SCAN", "starting_structure": "a calculated one, made by putting other elements into a structure from the Materials Project or the Crystallography Open Database and relaxing it with the learned potential PET-OMat"}, "ground_state": {"method": "r²SCAN", "program": "dft", "energy_above_hull_meV_per_atom": 48, "magnetic_order": "none"}, "notes_on_the_results": {"notes": ["The bands have a gap of 1.16 eV, against a gap of 1.17 eV without spin–orbit coupling.", "The sums count the calculated bands' states within 1.2 eV of the band edges, with BoltzTraP2's limit on the Fermi function's argument (fd._FD_XMAX) set to 60. For the second set, our script finds the mean squared velocity at each energy in bins of 0.005 meV, on up to eight randomly shifted k-meshes.", "BoltzTraP2 interpolated the bands from 154 k-points that symmetry leaves distinct, and misses further points near the edges by about 3 meV. The crystal's lattice planes lie up to 13.8 Å apart, so each k-point near a band edge was put on a line of 12 across the zone, at right angles to those planes. As a check, the sums were repeated with lines of half as many, and with a Fourier series that is smoother from one line to the next, each time with other random shifts. That changes the given tables of Seebeck coefficients and conductivities by 1% or less, with a coefficient's size taken as at least 86 μV/K and at most 500.", "The undoped values hang on the gap, and the coefficient above all on the assumption that electrons and holes have the same relaxation time. At 600 and 900 K they hold only for a perfect crystal, since a real one's defects can outnumber so few carriers. At 300 K so few carriers cross the gap that they aren't given.", "A null Seebeck coefficient at one doping is where the Fermi level would lie over 0.5 eV beyond the gap, which wasn't calculated."]}, "run_times": {"this_property": ["r²SCAN+SOC single point with band energies, 2 runs (10 atoms, 49 k-points): 15 s (bands at 30 k-points) and 25 s (bands at 51 k-points) on 16 vCPUs (AMD EPYC).", "r²SCAN+SOC single point with band energies (10 atoms, 49 k-points, bands at 7 k-points): 34 s on 4 vCPUs (AMD EPYC).", "r²SCAN+SOC single point with band energies (10 atoms, 49 k-points, bands at 96 k-points): 3.0 min on 4 vCPUs (Intel Xeon).", "BoltzTraP2, band interpolation and Boltzmann transport, 3 runs (10 atoms, 18 bands): from 16 s to 35 s (both of those: 154 irreducible k-points) on 4 vCPUs (AMD EPYC), summing to 76 s.", "Together these used 30 vCPU-minutes."]}}